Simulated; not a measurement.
{"formula": "SrTe", "space_group": "Fm-3m", "property": "relaxed structure and ground state", "method": {"name": "r²SCAN+rVV10", "program": "dft", "spin_orbit_shift_from": {"band gap": "r²SCAN+rVV10+SOC", "formation energy": "r²SCAN+rVV10+SOC"}, "in_general": "The crystal is relaxed with density functional theory in a plane-wave PAW code, using r²SCAN+rVV10, with spin. That is r²SCAN, a meta-GGA functional, with the nonlocal rVV10 term for dispersion forces. DFT starts from a learned potential's guess (PET-MAD or PET-OMat) where that lies near the starting structure, and from the starting structure too where the guess goes far. A few collinear magnetic orders are tried wherever a moment survives, and the relaxation keeps the starting symmetry unless such an order lowers it. All this is at 0 K, for perfectly ordered crystals, without zero-point energy, spin–orbit coupling or a Hubbard U."}, "structure": {"cell": {"a": 6.666}, "sites": [["Sr", "4a", 0, 0, 0], ["Te", "4b", 0.5, 0.5, 0.5]], "relaxed_in": "r²SCAN+rVV10", "starting_structure": "a calculated one from the Materials Project", "before_relaxation": {"space_group": "Fm-3m", "cell": {"a": 6.712}, "sites": [["Sr", "4a", 0, 0, 0], ["Te", "4b", 0.5, 0.5, 0.5]]}}, "values": {"volume_Å3_per_atom": 37.03, "density_g_per_cm3": 4.83, "formation_energy_eV_per_atom": -2.04, "cohesive_energy_eV_per_atom": 4.26, "band_gap_eV": 2.08, "least_direct_gap_eV": 2.83, "formation_energy_with_spin_orbit_eV_per_atom": -2.032, "band_gap_with_spin_orbit_eV": 1.81, "magnetic_order": "none"}, "notes_on_the_results": {"notes": ["Relaxed SrTe: space group Fm-3m, 2 atoms in the primitive cell, 37.03 Å³ per atom, 4.83 g/cm³", "Neighbours: Sr has 6 Te at 3.33 Å [SrTe₆ octahedron]. Te has 6 Sr at 3.33 Å.", "Formation energy: −2.040 eV per atom, from fcc Sr (space group Fm-3m, ferromagnetic in r²SCAN+rVV10, unlike the real metal; the moments lower it by about 8 meV per atom) and trigonal Te (space group P3_121).", "Magnetism: no moments survive from a start with parallel spins.", "Band gap (r²SCAN+rVV10): 2.08 eV, indirect, from Γ to X. The least direct gap is 2.83 eV, at X.", "Band gap in r²SCAN+rVV10, with spin–orbit coupling: 1.81 eV, against 2.08 eV without it. With it the least direct gap is 2.60 eV.", "In r²SCAN+rVV10 the coupling raises the formation energy by 0.008 eV per atom, to −2.032."]}, "run_times": {"this_calculation": ["r²SCAN+rVV10 single point, 2 runs (2 atoms, 5×5×5 k-mesh): 2 s and 7 s (spin-polarised) on 4 vCPUs.", "r²SCAN+rVV10 relaxation, 2 runs (2 atoms): 12 s (8×8×8 k-mesh, 3 steps) and 17 s (5×5×5 k-mesh, 4 steps) on 4 vCPUs.", "r²SCAN+rVV10 single point with band energies, 3 runs (2 atoms, 5×5×5 k-mesh): from 2 s (bands at 12 k-points) to 3 s (bands at 47 k-points) on 4 vCPUs, summing to 7 s.", "r²SCAN+rVV10+SOC single point with band energies, 2 runs (2 atoms, 5×5×5 k-mesh): 7 s (bands at 9 k-points) and 16 s (with a search for the band edges over many further k-points) on 4 vCPUs (AMD EPYC).", "Together these used 4.5 vCPU-minutes."]}}